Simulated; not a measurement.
{"formula": "LiInHfCl6", "space_group": "P-31c", "property": "relaxed structure and formation energy", "method": {"name": "r²SCAN+rVV10", "program": "dft"}, "notes": ["A learned potential took the relaxation's first steps, and DFT finished it. No distortion of lower symmetry was looked for, except any that an order of spins or orbitals brings, so the crystal may be unstable against one.", "The values with spin–orbit coupling rest on a further run, with no atom moved. All the others leave it out.", "The hull is built from a list of measured and predicted phases of these elements, in the same method. Most of those were relaxed by a learned potential and then loosely by DFT, which in a few left the potential's cell as it was.", "In our tests the cohesive energies of 22 transition metals missed by 0.4 eV per atom on average, and a compound carries its elements' errors in proportion.", "The formation energy is relative to bcc Li, fcc In, hcp Hf and Cl₂ molecules.", "Our list of phases has no other structure of this formula, so none was compared.", "The gap of a halide in r²SCAN+rVV10 is typically 25 to 35% too narrow, by our tests."], "structure": {"cell": {"a": 6.506, "c": 13.476}, "sites": [["Li", "2c", "1/3", "2/3", 0.25], ["In", "2b", 0, 0, 0], ["Hf", "2d", "2/3", "1/3", 0.25], ["Cl", "12i", 0.0101, 0.378, 0.6443]], "relaxed_in": "r²SCAN+rVV10", "before_relaxation": {"source": "a calculated one from the Alexandria database", "space_group": "P-31c", "cell": {"a": 6.639, "c": 13.936}, "sites": [["Li", "2c", "1/3", "2/3", 0.25], ["In", "2b", 0, 0, 0], ["Hf", "2d", "2/3", "1/3", 0.25], ["Cl", "12i", 0.0153, 0.3806, 0.6477]]}}, "values": {"formation_energy_eV_per_atom": -1.914, "energy_above_hull_meV_per_atom": 30, "cohesive_energy_eV_per_atom": 4.01, "band_gap_eV": 2.71, "gap_is_direct": false, "least_direct_gap_eV": 2.95, "density_g_per_cm3": 3.45, "volume_Å3_per_atom": 27.44, "magnetic_order": "none", "formation_energy_with_spin_orbit_eV_per_atom": -1.911, "band_gap_with_spin_orbit_eV": 2.65, "least_direct_gap_with_spin_orbit_eV": 2.89, "dimensions_of_bonding": 3, "is_polar": false, "nearest_neighbours_Å": {"Hf–Cl": 2.46, "Li–Cl": 2.54, "In–Cl": 3.11}, "neighbours": {"Li": "6 Cl at 2.54 Å [LiCl₆ octahedron, angles 81 to 97°]", "In": "6 Cl at 3.11 Å [InCl₆ octahedron, angles 85 to 95°]", "Hf": "6 Cl at 2.46 Å [HfCl₆ octahedron, angles 84 to 97°]", "Cl": "1 Hf at 2.46 Å, 1 Li at 2.54 Å and 1 In at 3.11 Å"}, "shortest_distances_of_other_pairs_Å": {"Li–Hf": 3.76}, "lowest_mixture_of_other_formulas": [{"formula": "In2HfCl6", "space_group": "P2_1/c", "share_of_atoms": 0.5, "formation_energy_eV_per_atom": -1.709, "structure_is_from": "OQMD"}, {"formula": "Li2HfCl6", "space_group": "P-31c", "share_of_atoms": 0.5, "formation_energy_eV_per_atom": -2.18, "structure_is_by_analogy": true}], "energy_above_that_mixture_meV_per_atom": 30}, "notes_on_the_results": {"notes": ["Through its 6 Cl, Li shares edges with 3 Hf, and corners with 6 In. Through its 6 Cl, In shares corners with 6 Li and 6 Hf. Through its 6 Cl, Hf shares edges with 3 Li, and corners with 6 In.", "The relaxed crystal is itself among the listed phases, one from Alexandria.", "No moments survive from a start with parallel spins.", "The band gap is indirect, from Γ to M. The least direct gap lies at Γ."], "on_the_method": {"known_error": "On compounds with a large volume per atom in our tests, it missed measured formation enthalpies by 0.06 eV per atom and volumes by 1.7% on average. Its competing phases and elements may have used any of our builds. Put on one zero, their energies agreed within 0.13 meV per atom in nine of ten, but about one magnetic run in fifty ended in another state."}}, "run_times": {"relaxation_and_ground_state": ["The learned potential PET-MAD, first guess at the structure, which DFT may not use (18 atoms): 11 s on 4 vCPUs (AMD EPYC).", "r²SCAN+rVV10 single point, 2 runs (18 atoms): 14 s (18 k-points) and 26 s (32 k-points, spin-polarised) on 4 vCPUs (Intel Xeon).", "r²SCAN+rVV10 relaxation, 2 runs (18 atoms): 5 s (108 k-points, 2 steps) and 16 s (32 k-points, 7 steps) on 16 vCPUs.", "r²SCAN+rVV10 single point with band energies, 2 runs (18 atoms, 32 k-points): 6 s (bands at 23 k-points) and 20 s (bands at 38 k-points) on 16 vCPUs.", "r²SCAN+rVV10+SOC single point with band energies (18 atoms, 18 k-points, bands at 10 k-points): 16 s on 16 vCPUs (Intel Xeon).", "Together these used 20 vCPU-minutes."]}}